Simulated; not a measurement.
{"property": "adsorption energy", "adsorbate": "SiH2(NHtBu)2", "adsorbate_name": "bis(tert-butylamino)silane", "adsorbate_formula": "C8H22N2Si", "surface": "Ru(0001), with a quarter layer of O in hcp hollows (2×2)", "series": ["Adsorption of the disubstituted silanes, SiH2X2, on Ru(0001), with a quarter layer of O in hcp hollows (2×2), changing the group X", "Adsorption of SiH2(NHtBu)2 on metals with adsorbed O, changing the metal, with its usual cover of O", "Adsorption of SiH2(NHtBu)2 on the metals, nitrides and oxides that meet in selective deposition, changing the surface", "Adsorption of SiH2(NHtBu)2 on Ru(0001), changing how the surface is ended"], "definition": "The energy of the slab with one adsorbate, less those of the relaxed clean slab and the free adsorbate, so that a negative one means binding. It has no zero-point, thermal or spin–orbit term.", "method": "Plane-wave PAW DFT, with a dipole correction and Gaussian smearing of 0.2 eV, extrapolated to none. r²SCAN+rVV10 relaxed the slabs at a cutoff of 570 eV with a shifted 2×2 mesh, and their energies are single points with a shifted 3×3 mesh. rev-vdW-DF2 and vdW-DF2 each relaxed the lowest structure and its references again, with no search of its own (so a looser form may be lower in it) and with the slab scaled to its own lattice, at 510 eV (570 for vdW-DF2). The free adsorbate is in a box, at Γ with 0.01 eV of smearing, relaxed from a conformer that the learned potential OrbMol chose. The DFT code's cutoffs are the middle of a smooth edge, and its single points have its search for lower electronic states. The slab's runs have no spin.", "slab": "The slab was cut from the bulk crystal, with 4 atomic layers. The lowest 2 are held at the bulk's places. Its pattern was then repeated in a wider cell. Its cell has 112 Ru and 7 O, and one adsorbate on one side, which is 0.57 per nm².", "search": "The learned potential PET-MAD with D3 and another learned potential proposed poses from 240 starts and 48 further moves. DFT took a few steps in 13 trials, and went on to relax 6. The search was for the whole molecule, and didn't look for its reactions, whose products may lie much lower. Starts were put in contact, so a barrier may lie between the gas and a structure here.", "known_errors": "This sort of face wasn't checked against measurements. On others r²SCAN+rVV10 mostly bound small adsorbates too strongly, with mean errors of 23% for atoms, radicals and CO on bare metals, 31% for other molecules there and 41% on bare conducting compounds. Against the RPA on its own structures, on Cu, Ru, Mo and TiN, r²SCAN+rVV10 bound molecules more strongly by 0.42 eV on average (44%, in 38 cases), and atoms and radicals by 0.45 eV (12%, in 17). rev-vdW-DF2 did so by 21% and 13%. In 70 random cases, two searches that were at least as thorough as this one differed by over 0.05 eV in five (by up to 1.2 eV, or about 50%), and in a sixth only one of them found a minimum with the molecule whole. So a lower structure is missed in a few per cent or more. In 25 cases, 1.3 to 2 times the area moved the energy by 0.02 eV on average (1%), and 0.19 at most. On ten metallic faces two more held layers moved CO's and O's energies by 0.06 eV on average (2%), and by 0.13 at most.", "adsorption_energy_eV": {"r²SCAN+rVV10": -1.92, "rev-vdW-DF2": -1.63, "vdW-DF2": -1.28}, "agreement": "The 3 functionals agree on the sign. They span 0.64 eV, or 33% of r²SCAN+rVV10's value.", "lower_product_from_another_start": {"about": "So in r²SCAN+rVV10 the whole adsorbate is at best metastable. The barrier to this wasn't calculated and may be high, and other products may lie lower.", "binding": "It is split into C8H20N2Si (bonded to the surface's O and Ru) and 2 × H (bonded to the surface's Ru). Within the adsorbate 2 Si–H bonds opened. Within the slab 2 Ru–O bonds opened.", "energy_from_the_same_zero_eV": {"r²SCAN+rVV10": -3.56, "rev-vdW-DF2": -3.09, "vdW-DF2": null}, "why_null": {"vdW-DF2": "It didn't keep this form in that functional. It is split into C8H21N2Si (bonded to the surface's O and Ru) and H (bonded to the surface's Ru). Within the adsorbate 1 Si–H bond opened. Within the slab 2 Ru–O bonds opened."}}, "log10_of_the_desorption_rate_per_s": {"about": "Only an estimate, which takes the binding energy for the barrier. Its prefactor of 1e16 per second is assumed, and could be off by two or three powers of ten. Each 0.1 eV of error in the energy is about another, and r²SCAN+rVV10 mostly binds too strongly, so the true rate is probably higher, and may lie outside the range. A reaction may come first.", "150 °C": {"r²SCAN+rVV10": -7, "range_over_the_functionals": [-7, 1]}, "300 °C": {"r²SCAN+rVV10": -1, "range_over_the_functionals": [-1, 5]}}, "in_r²SCAN+rVV10": {"geometry": {"about": "A bond here is a distance within 0.4 Å of the sum of two covalent radii, or 0.3 Å with H.", "binding": "1 of its H is bonded to 1 Ru of the surface. It donates 2 hydrogen bonds.", "bonds_to_the_surface": {"adsorbate H (which had bonds to 1 Si) to surface Ru": {"ang": [1.75], "bond_index_ICOBI": [0.22]}}, "hydrogen_bonds_ang": [{"adsorbate N–H···O": 1.98}, {"adsorbate N–H···O": 2.09}], "height_of_its_lowest_Si_over_the_outermost_O_ang": 1.9, "its_most_changed_bonds_free_and_adsorbed_ang": {"Si–H": [[1.484, 1.59], [1.489, 1.484]], "Si–N": [[1.72, 1.685], [1.712, 1.707]], "C–N": [[1.468, 1.484], [1.469, 1.482]]}, "largest_move_in_the_slab_but_for_H_ang": {"Ru": 0.04}, "shortest_distance_to_its_periodic_images_ang": 5.85}, "parts_of_the_energy_eV": {"straining_the_slab": 0.04, "straining_the_adsorbate": 0.35, "between_its_periodic_images_without_the_slab": 0.0, "joining_the_two_in_those_shapes": -2.31}, "rVV10's_term_within_the_whole_eV": -0.9, "bader_charges_e": {"net_on_the_adsorbate's_atoms": 0.2, "at_its_closest_bonds_before_and_after": {"adsorbate H (which had bonds to 1 Si)": [-0.72, -0.61], "surface Ru": [-0.01, 0.02]}}, "dipole_of_the_free_adsorbate_debye": 1.26, "work_function_clean_and_covered_eV": [5.29, 4.49], "d_band_centre_of_the_clean_site_from_the_fermi_level_eV": {"Ru": -1.64}, "other_relaxed_structures": [{"binding": "1 of its H is bonded to 1 Ru of the surface; its Si is bonded to 1 Ru of the surface. It donates 1 hydrogen bond.", "closest_bonds": ["adsorbate H (which had bonds to 1 Si) to surface Ru, 1.73 Å", "adsorbate Si (which had bonds to 2 H and 2 N) to surface Ru, 2.94 Å"], "energy_from_the_same_zero_eV": -1.9}], "structure": {"about": "In Å, from the slab's nearest atom, with z along the outward normal.", "cell_ang": [[14.271, 0.0, 0.0], [-7.136, 12.359, 0.0], [0.0, 0.0, 31.0]], "adsorbate": ["Si -0.22 -0.23 3.09", "H 0.40 0.21 1.70", "H 0.92 0.28 3.90", "C -3.60 1.92 3.88", "C -2.77 0.66 4.10", "C -3.65 -0.58 3.89", "C -2.21 0.65 5.53", "N -1.67 0.67 3.11", "H -4.43 1.96 4.58", "H -2.99 2.81 4.01", "H -4.01 1.92 2.86", "H -3.07 -1.50 4.04", "H -4.48 -0.58 4.59", "H -4.05 -0.58 2.87", "H -3.01 0.66 6.26", "H -1.58 1.53 5.69", "H -1.60 -0.24 5.70", "H -1.55 1.59 2.70", "C 1.91 -2.69 3.76", "C 0.44 -2.82 4.18", "C 0.31 -2.53 5.68", "C -0.06 -4.23 3.87", "N -0.41 -1.88 3.42", "H 2.02 -2.93 2.69", "H 2.29 -1.69 3.92", "H 2.52 -3.39 4.33", "H 0.65 -1.52 5.91", "H -0.73 -2.63 5.99", "H 0.91 -3.24 6.26", "H 0.03 -4.44 2.80", "H -1.11 -4.34 4.15", "H 0.52 -4.97 4.41", "H -1.19 -2.32 2.95"], "nearest_atoms_of_the_slab": ["Ru 0.00 0.00 0.00", "O -2.08 -2.38 1.18", "O -1.03 2.96 1.20", "Ru -2.12 1.70 0.05", "O -6.13 1.17 1.20", "Ru 2.52 0.97 0.05", "O 3.05 -0.59 1.19", "Ru 1.98 -1.84 0.05", "O 2.02 -5.88 1.20", "Ru 0.59 2.65 0.05", "Ru -0.43 -2.68 0.06", "Ru 1.49 -4.33 0.05", "Ru -4.51 0.87 0.05", "Ru -1.04 -5.30 -0.04", "Ru -2.60 -0.80 0.06", "Ru -4.09 3.53 -0.04", "Ru -5.11 -1.77 -0.04", "Ru 4.06 -3.53 -0.04", "Ru -3.14 -3.61 0.05"]}}, "as_the_other_functionals_relaxed_it": {"rev-vdW-DF2": {"lattice_longer_by_percent": 0.5, "bond_from_its_H_to_Ru_ang": 1.77}, "vdW-DF2": {"lattice_longer_by_percent": 3.6, "bond_from_its_H_to_Ru_ang": 1.86}}, "orbital_levels_from_the_vacuum_eV": {"about": "An empty level within 1.2 eV of the vacuum is left out.", "r²SCAN+rVV10": {"free_adsorbate": {"highest_filled": -5.37}}}, "runs_below": "They are those on the slab with its adsorbate, and any that ran out of memory. The references' had like inputs, and are left out with their warnings. The first steps were stopped after six on purpose, which the DFT code can call a failure.", "run_times": ["relaxations with a learned potential, and not DFT (152 atoms): 49 s on one shared H100.", "search for poses with the learned potential PET-MAD-S 1.6.0 and D3 (152 atoms): 2,064 s on 16 vCPUs (AMD EPYC).", "r²SCAN+rVV10 first steps from several poses in the DFT code, 4 runs (152 atoms): 852 to 5,913 s each on 16 vCPUs (AMD EPYC, Intel Xeon).", "r²SCAN+rVV10 relaxation, 6 runs (152 atoms): 1,364 to 3,419 s each on 16 vCPUs (AMD EPYC, Intel Xeon).", "r²SCAN+rVV10 single point, 3 runs (152 atoms): 549 to 877 s each on 32 vCPUs (AMD EPYC).", "rev-vdW-DF2 relaxation, 2 runs (152 atoms): 908 to 1,572 s each on 16 vCPUs (AMD EPYC, Intel Xeon).", "rev-vdW-DF2 single point, 2 runs (152 atoms): 138 to 191 s each on 32 vCPUs (AMD EPYC, Intel Xeon).", "vdW-DF2 relaxation, 2 runs (152 atoms): 1,647 to 2,947 s each on 16 vCPUs (AMD EPYC, Intel Xeon).", "vdW-DF2 single point, 2 runs (152 atoms): 244 to 332 s each on 32 vCPUs (AMD EPYC, Intel Xeon)."]}